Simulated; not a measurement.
{"formula": "Ca2PtZn3Ga4", "space_group": "P-4m2", "property": "optical response and colour of a metal", "method": {"name": "r²SCAN", "program": "dft", "known_error": "In our tests on 21 metals, its reflectance near 633 nm missed the measured one by 4 percentage points in the median, but by 19 to 28 in copper, TiN and AuAl₂, and in an earlier test by 38 in VN."}, "notes": ["The spectrum is that of independent particles, without local fields or spin–orbit coupling. The free electrons' damping isn't calculated, but taken as 0.1 eV. The transitions between bands are smeared by 0.1 eV, and their lifetimes, which would smooth peaks and dips, are left out.", "A reflectance is a flat surface's at normal incidence, and the colour is that of its mirror reflection in daylight. They and ε are means over polarisations. The film is free-standing and has that mean ε, and the sunlight is AM1.5G. The sphere is far smaller than the wavelength, and a value for a range is a mean over photon energy.", "The lowest plasmon is taken as the first energy at which ε₁ rises through zero with an ε₂ under 2, or under 5 if that zero is sharp. The strongest peak of energy loss can lie far higher. Over 8 eV ε₁ often grazes zero, so the plasmon can be many eV wide, and another zero could have counted. Its energy hasn't been tested against measurement."], "structure": {"cell": {"a": 4.187, "c": 10.687}, "sites": [["Ca", "2g", 0, 0.5, 0.2458], ["Pt", "1a", 0, 0, 0], ["Zn", "1b", 0.5, 0.5, 0], ["Zn", "2g", 0, 0.5, 0.6379], ["Ga", "1c", 0.5, 0.5, 0.5], ["Ga", "1d", 0, 0, 0.5], ["Ga", "2g", 0, 0.5, 0.8683]], "relaxed_in": "r²SCAN", "starting_structure": "a calculated one from the Alexandria database"}, "values": {"unscreened_plasma_energy_of_free_electrons_eV": 5.96, "least_unscreened_plasma_energy_over_polarisations_eV": 4.76, "polarisation_of_plasmon_and_onset": "across c", "lowest_plasmon_eV": 13.26, "interband_onset_eV": null, "reflectance_percent": {"450 nm": 52, "550 nm": 61, "633 nm": 72, "650 nm": 73}, "permittivity_at_633_nm": {"ε1": -16, "ε2": 15}, "interband_ε2": {"0.5 eV": 76, "0.75 eV": 45, "1 eV": 23, "1.25 eV": 16, "1.5 eV": 19, "2 eV": 13, "3 eV": 10, "5 eV": 6.1}, "plasmonic_quality_−ε1/ε2_at_633_nm": 1.1, "colour_CIELAB": {"L*": 83, "a*": 5, "b*": 10, "C*": 12}, "sunlight_absorbed_by_an_opaque_piece_percent": 31, "daylight_through_a_10_nm_film_percent": 34, "width_of_hyperbolic_range_eV": 0.0, "absorption_of_a_small_sphere_in_water_um2_per_um3": {"400 to 700 nm": 21, "700 to 1350 nm": 4.6}, "mean_interband_ε2_from_800_to_2500_nm": 32}, "ground_state": {"method": "r²SCAN", "program": "dft", "energy_above_hull_meV_per_atom": 50, "magnetic_order": "none"}, "notes_on_the_results": {"notes": ["The free electrons' plasma energy is 5.96 eV (6.5 across c and 4.8 along c). The plasmon is given for light polarised across c, where the crystal conducts best. That polarisation's ε₁ first rises through zero at 1.53 eV, but with an ε₂ of 25 that is too damped to count as a plasmon. The lowest zero that is sharp, or has little loss, is the plasmon at 13.26 eV.", "Up to 8 eV, the mean ε₂ of the transitions between bands has a local peak of 29 at 1.7 eV. For light polarised across c, the ε₂ of the transitions between bands is already over 1 at 0.3 eV, the lowest energy that is looked at, so no onset is given. A clear window, in which it stays under 1 just above the plasmon, is looked for only where the plasmon lies under 5 eV.", "At 633 nm, by axis, ε is −19 + 17i across c and −8.3 + 10i along c. Depending on the polarisation, it reflects 77% across c and 64% along c, a contrast of 13 points.", "The absorption of a small sphere of it in water has no strong, clear peak between 0.5 and 5 eV, but rises to 90 μm² per μm³ by 5 eV. The sphere's plasmon needs ε₁ near −3.5 and a small ε₂.", "From 2.42 eV to 3.53 eV, ε₁ is negative for one polarisation and positive for another, and that is the widest of several such stretches. But to count as hyperbolic it has to be larger in size than ε₂ in both, and no such range is 0.05 eV wide. Within that stretch it comes nearest at 2.60 eV, where ε is −6.9 + 11i across c and 2.2 + 9.1i along c."]}, "run_times": {"this_property": ["r²SCAN single point with independent-particle optics (10 atoms, 324 k-points, 162-point k-mesh for the optics, 136 bands, k·p interpolation between the k-points): 2.1 min on 4 vCPUs (AMD EPYC)."]}}